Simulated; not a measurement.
{"formula": "Cr2IrC", "space_group": "P6_3/mmc", "property": "electric field gradients and quadrupole couplings", "method": {"name": "r²SCAN", "program": "dft", "known_error": "These runs use the DFT code's usual PAW data, as the ground state did."}, "notes": ["The gradients are for atoms at rest. Vzz is the tensor's principal value of largest size. A coupling is the size of eQVzz/h, for the isotope's tabulated quadrupole moment Q (Stone, IAEA, INDC(NDS)-0833, 2021).", "Spin–orbit coupling is left out, which can move the gradients at and beside Ir. In our tests it moved some heavy elements' by next to nothing, and Bi's in Bi₂Se₃ by over half.", "The gradients are those of the magnetic state, whose order, uneven filling of the orbitals or slight distortion can give a site a gradient or an asymmetry that the structure's symmetry forbids. Where it makes a site's atoms differ, the largest is given. An NQR line leaves out the hyperfine field of that order, which would split it.", "The remaining notes are on the crystal's structure and ground state.", "r²SCAN puts the magnetic metals Cr, Fe and Co too low in energy beside many of their compounds, so one that has been made can seem unstable, most of all where that element is among its competing phases.", "r²SCAN can give a metal moments that are too large, or that the real one lacks, and can choose the wrong order."], "caution": "Some of these results are doubtful; see the notes after them.", "values": {"sites": {"Cr": {"Vzz_1e21_V_per_m2": 1.05, "asymmetry": 0.53, "isotope": "53Cr", "quadrupole_coupling_size_MHz": 3.82, "highest_NQR_line_MHz": 2.0}, "Ir": {"Vzz_1e21_V_per_m2": -9.27, "asymmetry": 0.06, "Vzz_axis": "along c", "isotope": "191Ir", "quadrupole_coupling_size_MHz": 183, "highest_NQR_line_MHz": 91.5}, "C": {"Vzz_1e21_V_per_m2": 0.45, "asymmetry": 0.39}}}, "structure": {"cell": {"a": 2.791, "c": 13.106}, "sites": [["Cr", "4f", "1/3", "2/3", 0.588], ["Ir", "2c", "1/3", "2/3", 0.25], ["C", "2a", 0, 0, 0]], "relaxed_in": "r²SCAN", "starting_structure": "a calculated one, made by putting other elements into a structure from the Materials Project or the Crystallography Open Database and relaxing it with the learned potential PET-OMat"}, "ground_state": {"method": "r²SCAN", "program": "dft", "energy_above_hull_meV_per_atom": 63, "magnetic_order": "antiferromagnetic"}, "notes_on_the_results": {"notes": ["By Löwdin's projections in the DFT code, Ir's d orbitals hold 7.88 electrons, and dxy + dx²−y² − (dxz + dyz)/2 − dz² is −0.12, with z along the axis of Vzz. These counts move charge from anions to cations, so they compare only between sites with like neighbours, and to about 0.03 electron. A positive imbalance makes Vzz more positive, but uneven p orbitals, which aren't counted, often outweigh it.", "The gradient at Ir is less sure than the known error says.", "At Cr and C, a coarser mesh of k-points may change the gradient by up to a quarter, or by 0.04 × 10²¹ V/m² where it is small.", "The remaining notes are on the crystal's structure and ground state.", "In its magnetic order, a distortion shifts atoms by up to 0.04 Å, which is averaged out in the structure that is given."]}, "run_times": {"this_property": ["r²SCAN single point with electric field gradients (16 atoms, 1,056 k-points, spin-polarised): 42 s on 16 vCPUs (Intel Xeon).", "r²SCAN single point with electric field gradients on a coarser k-mesh as a check (16 atoms, 504 k-points, spin-polarised): 1.8 min on 4 vCPUs (Intel Xeon).", "r²SCAN single point (16 atoms, 504 k-points, spin-polarised): 36 s on 16 vCPUs (AMD EPYC).", "Together these used 28 vCPU-minutes."]}}